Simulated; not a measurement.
{"formula": "Cu5Mn2O10", "space_group": "P-1", "property": "magnetic ground state among collinear orders", "method": {"name": "r²SCAN+U (U = 3 eV on Cu and 1.7 eV on Mn)", "program": "dft", "known_error": "On oxides and halides with a U in our tests, it told rightly whether a magnet has a net moment or is an antiferromagnet in 158 of 184, missed measured ordered moments by 0.3 μB on average, and gave an order to 10 of 11 that really have none. Its competing phases and elements may have used one too. Put on one zero, their energies agreed within 0.13 meV per atom in nine of ten, but about one magnetic run in fifty ended in another state."}, "notes": ["The moments are spins alone, and a site's is that within a sphere whose radius is about 0.4 of its atom's shortest bond.", "A label such as Cu1 counts that element's sites, in the structure's order.", "In our tests on ten oxides and oxychlorides of divalent Cu, the gap in r²SCAN with a U missed measured ones by 0.4 eV on average, and was from 1.0 too narrow to 0.4 too wide.", "Where Cu is beyond divalent, the gap and the moments can be false: r²SCAN with a U gave both to LaCuO₃, whose films are paramagnetic metals (Wang et al., arXiv:2504.07369, 2025)."], "caution": "Some of these results are doubtful; see the notes after them.", "structure": {"cell": {"a": 5.239, "b": 5.303, "c": 7.746, "alpha": 91.37, "beta": 97.51, "gamma": 110.73}, "sites": [["Cu", "1a", 0, 0, 0], ["Cu", "2i", 0.2417, 0.1235, 0.6442], ["Cu", "2i", 0.4259, 0.7269, 0.9274], ["Mn", "2i", 0.1401, 0.4486, 0.2931], ["O", "2i", 0.1221, 0.1644, 0.3985], ["O", "2i", 0.1596, 0.4953, 0.742], ["O", "2i", 0.2341, 0.3825, 0.094], ["O", "2i", 0.3086, 0.0344, 0.8845], ["O", "2i", 0.3836, 0.7233, 0.3887]], "relaxed_in": "r²SCAN+U (U = 3 eV on Cu and 1.7 eV on Mn)", "starting_structure": "a calculated one from the Open Quantum Materials Database"}, "values": {"magnetic_order": "antiferromagnetic", "kind_of_order_is_decided_in_this_method": true, "net_moment_μB_per_formula_unit": 0.0, "site_moments_μB": {"Cu1": [0.62, -0.62], "Cu2": [0.65, -0.65], "Cu3": [0.64, -0.64], "Mn": [1.5, -1.5], "O2": [0.05, -0.05], "O3": [0.08, -0.08], "O4": [0.17, -0.17]}, "list_of_orders": [{"order": "the ground state's order (spins opposed in none of the Cu1–Cu3 pairs at 2.87 Å, all of the Cu3–Cu3 pairs at 2.95 Å, all of the Cu2–Cu2 pairs at 3.00 Å, all of the Cu3–Mn pairs at 3.04 Å and all of the Cu2–Mn pairs at 3.36 Å)", "energy_meV_per_magnetic_atom": -75}, {"order": "spins opposed in none of the Cu1–Cu3 pairs at 2.87 Å, all of the Cu3–Cu3 pairs at 2.95 Å, none of the Cu2–Cu2 pairs at 3.00 Å, all of the Cu3–Mn pairs at 3.04 Å and none of the Cu2–Mn pairs at 3.36 Å", "energy_meV_per_magnetic_atom": -73}, {"order": "spins opposed in none of the Cu1–Cu3 pairs at 2.87 Å, none of the Cu3–Cu3 pairs at 2.95 Å, all of the Cu2–Cu2 pairs at 3.00 Å, all of the Cu3–Mn pairs at 3.04 Å and none of the Cu2–Mn pairs at 3.36 Å", "energy_meV_per_magnetic_atom": -66}, {"order": "spins opposed in all of the Cu1–Cu3 pairs at 2.87 Å, none of the Cu3–Cu3 pairs at 2.95 Å, all of the Cu2–Cu2 pairs at 3.00 Å, all of the Cu3–Mn pairs at 3.04 Å and none of the Cu2–Mn pairs at 3.36 Å", "energy_meV_per_magnetic_atom": -64}, {"order": "Cu opposed to Mn (spins opposed in none of the Cu1–Cu3 pairs at 2.87 Å, none of the Cu3–Cu3 pairs at 2.95 Å, none of the Cu2–Cu2 pairs at 3.00 Å, all of the Cu3–Mn pairs at 3.04 Å and all of the Cu2–Mn pairs at 3.36 Å)", "energy_meV_per_magnetic_atom": -63}, {"order": "parallel spins", "energy_meV_per_magnetic_atom": 0}]}, "ground_state": {"method": "r²SCAN+U", "program": "dft", "energy_above_hull_meV_per_atom": 152}, "notes_on_the_results": {"notes": ["By their coarse meshes of k-points, the list's energies can be several meV off.", "Spins are parallel out to 2.88 Å, and opposed in all of the Cu3–Cu3 pairs at 2.98 Å and in all of the Cu2–Cu2 pairs at 3.03 Å.", "This is the lowest state found from 52 collinear starts. The list's distances and energies, per Cu or Mn atom, are from rougher runs with fewer k-points, on the structure relaxed from parallel spins. With the two compared states relaxed and with the full k-points, this state lies 80 meV per Cu or Mn atom below parallel spins. The list leaves out further states, from −65 up.", "The electrons with a U may settle in several states, and this is the lowest that a search found in this cell."]}}